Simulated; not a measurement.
{"formula": "Sc0.5Hf0.5Al3", "space_group": "Pm-3m", "property": "random alloy", "of": {"alloy": "Sc1-xHfxAl3", "x": 0.5}, "method": {"name": "r²SCAN on a special quasirandom cell of 64 atoms, at 0 K and without the entropy of mixing", "program": "The DFT code, and icet 4.0 for the arrangement", "known_error": "We have no test on such alloys, and in our tests on eight alloys of two metals, the mixing energy missed the measured or fitted one by 17 meV per atom on average, and by 48 in Cu–Au."}, "notes": ["Neither end member was found to have moments, and the cell was calculated without spin.", "The distances are means over each shared site's 12 nearest atoms."], "values": {"mixing_energy_meV_per_atom": -10.0, "interaction_parameter_eV_per_shared_site": -0.16, "formation_energy_eV_per_atom": -0.455, "density_g_per_cm3": 4.74, "volume_Å3_per_atom": 16.87, "volume_above_vegards_law_percent": -0.2, "mean_nearest_neighbour_distances_Å": {"Sc–Al": 2.88, "Hf–Al": 2.88}}, "structure": {"cell": {"a": 4.071}, "sites": [[{"Sc": 0.5, "Hf": 0.5}, "1a", 0, 0, 0], ["Al", "3c", 0, 0.5, 0.5]], "relaxed_in": "r²SCAN", "starting_structure": "one between the relaxed ScAl3 and HfAl3, both begun in the structure of ScAl3, which is a calculated one from the Materials Project"}, "ground_state": {"method": "r²SCAN", "program": "dft", "energy_above_hull_meV_per_atom": 5}, "notes_on_the_results": {"notes": ["Among measured and predicted phases the hull is of HfAl3 (I4/mmm) and ScAl3 (Pm-3m), and lies 15 meV per atom below the end members in this structure, from which the mixing energy is taken.", "The mixing energy takes the end members on their usual meshes, and would be −10.6 meV per atom with them on the cell's own k-points. In our tests on small cells of metals, the k-points left errors of up to 4 meV per atom in the mixing energy.", "The structure is the supercell's average, in ScAl3's symmetry, and the atoms lie up to 0.01 Å from its sites. A learned potential took the relaxation's first steps, and DFT finished it.", "The formation energy is relative to hcp Hf, hcp Sc (ferromagnetic in r²SCAN, unlike the real metal; the moments lower that metal by about 40 meV per Sc atom) and fcc Al.", "Another structure of this formula, one from Alexandria in space group P4/mmm, lies 2 meV per atom above the crystal, which counts as a tie, and has nearly the same volume."]}, "run_times": {"this_property": ["r²SCAN single point, 4 runs (4 atoms): from 3 s (500 k-points, spin-polarised, light settings) to 10 s (128 k-points, spin-polarised) on 4 vCPUs, summing to 24 s.", "r²SCAN relaxation, 2 runs (4 atoms, 4 steps): 4 s (9×9×9 k-mesh) and 11 s (3,456 k-points) on 4 vCPUs.", "r²SCAN single point with band energies (4 atoms, 686 k-points, bands at 140 k-points): 4 s on 4 vCPUs (AMD EPYC).", "The learned potential PET-MAD, first guess at the structure, which DFT may not use (4 atoms): 7 s on 4 vCPUs (AMD EPYC).", "r²SCAN single point, 9 runs: from 4 s (4 atoms, 128 k-points, spin-polarised) to 10 s (8 atoms, 216 k-points, spin-polarised, light settings) on 4 vCPUs (Intel Xeon), summing to 52 s.", "r²SCAN single point (64 atoms, 108 k-points): 3.7 min on 16 vCPUs (Intel Xeon).", "r²SCAN relaxation, 2 runs (4 atoms, 4 steps): 5 s (9×9×9 k-mesh) and 9 s (3,456 k-points) on 4 vCPUs (Intel Xeon).", "r²SCAN relaxation (64 atoms, 60 k-points, 4 steps): 2.2 min on 16 vCPUs (Intel Xeon).", "r²SCAN single point with band energies (4 atoms, 686 k-points, bands at 140 k-points): 6 s on 4 vCPUs (Intel Xeon).", "The learned potential PET-MAD, relaxations of the shaken end members, with the choice of their supercell (64 atoms): 26 s on 4 vCPUs (AMD EPYC).", "icet and the learned potential PET-MAD, search for a special quasirandom structure, and its relaxation to start DFT from (64 atoms): 14 s on 4 vCPUs (AMD EPYC).", "Together these used 1.8 vCPU-hours.", "Its runs, timed or not, include those on its pure end members."]}}